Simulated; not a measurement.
{"formula": "CuMnVO4", "space_group": "Cmcm", "property": "magnetic ground state among collinear orders", "method": {"name": "r²SCAN+U (U = 1.7 eV on Mn and 1 eV on V)", "program": "dft", "known_error": "On oxides and halides with a U in our tests, it told rightly whether a magnet has a net moment or is an antiferromagnet in 158 of 184, missed measured ordered moments by 0.3 μB on average, and gave an order to 10 of 11 that really have none. Its competing phases and elements may have used one too. Put on one zero, their energies agreed within 0.13 meV per atom in nine of ten, but about one magnetic run in fifty ended in another state."}, "notes": ["The moments are spins alone, and a site's is that within a sphere whose radius is about 0.4 of its atom's shortest bond.", "r²SCAN binds monovalent Cu in oxides too weakly against divalent Cu and the metal, by about 0.1 eV for each Cu atom in our test against measurement. So it makes Cu₂O unstable against CuO and Cu, though the real one is stable.", "In our tests on oxides of divalent Mn or Ni, the gap in r²SCAN with a U was mostly too narrow, by up to 1.8 eV."], "caution": "Some of these results are doubtful; see the notes after them.", "structure": {"cell": {"a": 5.823, "b": 8.725, "c": 6.372}, "sites": [["Cu", "4c", 0, 0.3203, 0.25], ["Mn", "4a", 0, 0, 0], ["V", "4c", 0, 0.6394, 0.25], ["O", "8f", 0, 0.247, 0.5316], ["O", "8g", 0.2447, 0.5204, 0.25]], "relaxed_in": "r²SCAN+U (U = 1.7 eV on Mn and 1 eV on V)", "starting_structure": "a measured one from the Crystallography Open Database"}, "values": {"magnetic_order": "antiferromagnetic", "kind_of_order_is_decided_in_this_method": true, "net_moment_μB_per_formula_unit": 0.0, "site_moments_μB": {"Mn": [4.21, -4.21]}, "list_of_orders": [{"order": "the ground state's order (spins opposed in all of the Mn–Mn pairs at 3.19 Å and all at 5.24 Å)", "energy_meV_per_magnetic_atom": -7.1}, {"order": "spins opposed in all of the Mn–Mn pairs at 3.19 Å and half at 5.24 Å", "energy_meV_per_magnetic_atom": -6.1}, {"order": "spins opposed in all of the Mn–Mn pairs at 3.19 Å and none at 5.24 Å", "energy_meV_per_magnetic_atom": -4.7}, {"order": "spins opposed in half of the Mn–Mn pairs at 3.19 Å and all at 5.24 Å", "energy_meV_per_magnetic_atom": -3.3}, {"order": "parallel spins", "energy_meV_per_magnetic_atom": 0}]}, "measured": ["The measured magnetic order of its Mn atoms is antiferromagnetic, by magnetic susceptibility and heat capacity, at low temperature (Yahia et al., Inorganic Chemistry, 2005).", "A real order can be non-collinear, or repeat over a longer distance than any of the few arrangements that are calculated."], "ground_state": {"method": "r²SCAN+U", "program": "dft", "energy_above_hull_meV_per_atom": 25}, "notes_on_the_results": {"notes": ["By their coarse meshes of k-points, the list's energies can be several meV off.", "Spins are opposed in all of the Mn–Mn pairs at 3.19 Å. The spins form alternating (011) layers, 2.6 Å apart.", "This is the lowest state found from nine collinear starts. The list's distances and energies, per Mn, are from rougher runs with fewer k-points, on the structure relaxed from parallel spins. With the two compared states relaxed and with the full k-points, this state lies 7.3 meV per Mn below parallel spins. The list leaves out further states, from −2.8 up."]}}